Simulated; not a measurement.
{"property": "capture of carriers at a defect's level", "host": "wurtzite AlN", "formula": "AlN", "space_group": "P6_3mc", "defect": "Se on a site of N", "symbol": "Se_N", "level": "(+1/0)", "series": ["Capture at the levels of Se_N in wurtzite AlN", "Capture at the (+1/0) level of Se_N in wurtzite AlN, alone and with a neighbouring defect", "Capture at the (+1/0) level of defects on a site of N in wurtzite AlN", "Capture at the (+1/0) level of Se on an anion's site, in several hosts"], "method": "Every value is calculated by DFT, and not measured, in our plane-wave PAW DFT code. Each is under its method's name: the screened hybrid HSE06; DD-r²SCAN, which is r²SCAN with a share of 1/ε∞ = 0.236 of unscreened exact exchange; the middle-range hybrid HISS; or plain r²SCAN, whose gap is too narrow. The cell has 160 sites, on r²SCAN's lattice, with one mean-value k-point and smooth cutoffs centred on 480 eV (HSE06 and HISS) and 510 eV (DD-r²SCAN and r²SCAN). Each charge's start came from a search of many sites, shapes and spins in r²SCAN and HSE06. HSE06 relaxed those starts. To find two states that a downhill path joins, one charge's structure is then given the other charge and relaxed. Each method relaxed both states at those spins, and followed each along the line through the minima, with closed shells kept unpolarised. Lower electronic states were searched for at both minima's structures, and not at the other points. The points take a looser SCF tolerance than the default, which moved a test's energy by under 0.2 meV. Where the carrier leaves its orbital on the defect, the difference of the two curves is extended as a straight line. Levels have Kumagai and Oba's correction (Phys. Rev. B 89, 195205), and count from that method's own band edges. The ions beyond the cell are added, as a second vibration that a point charge displaces, to the relaxation energies, Huang–Rhys factors, light, barriers and cross-sections. Cross-sections follow Alkauskas, Yan and Van de Walle (Phys. Rev. B 90, 075202), on each method's anharmonic curves. All take HSE06's electron–phonon coupling with the bands within 26 meV of the edge, uncorrected for the cell's charge, and a point charge's Sommerfeld factor at HSE06's harmonic mean mass. That analysis is by our own code. There is no spin–orbit coupling, dispersion term, vibrational entropy or narrowing of the gap by vibrations.", "lab_check": {"result": "This kind missed most of the marks that were set before it was compared with measurements. Only its levels passed. The figures are HSE06's, mostly for Si, Ge and GaN, and no gate oxide or silicon nitride was checked.", "levels": "Passed in HSE06 and DD-r²SCAN, and missed in the other two. 55 of 57 were found, and missed by 0.13 eV on average (10% of the gap), and by up to 0.67. DD-r²SCAN's missed by 0.13, HISS's by 0.18 and r²SCAN's by 0.28. Differences within a host missed by 0.14 eV, which is 90% of their mean size, though those over 0.2 eV had the right sign in 93% of pairs. The only three in oxides (Ga₂O₃ and ZnO) were all about 0.4 eV too shallow (34 to 71% of their depth). HSE06's gaps of GaN and AlN are 8% too narrow, and the other hybrids' 5 to 16% too wide. Oxides' gaps may be further off.", "relaxation_energies": "Missed. 20 were too large by 0.17 eV on average (53% of the measured mean), as an offset and not a factor, and the other hybrids' were larger still. In GaN about 0.07 eV of that comes from how the measured ones are defined. Changes within a host were good to 28%, and those over 0.1 eV had the right sign in 96% of pairs. Ten phonon energies were 37% too low, largely as they leave out the ions beyond the cell.", "light": "Missed. All 16 energies were too low, by 0.45 eV on average (17%; DD-r²SCAN's missed by 12% and HISS's by 11%) and by up to 1.3 in ZnO, though changes over 0.2 eV within a host all had the right sign. Ten widths in GaN were within 11% on average, but their order was unreliable.", "cross_sections": "Missed badly. 30 of 44 got a value. The 16 that release under three times their relaxation energy were off by a median factor of 10, and by up to 10⁵. The other 14 were off by a median factor of about 6,000, and by up to 10¹⁰ or more, nearly all too low, as were all 7 at attractive centres.", "barriers": "Missed. The cross-sections' own had a value for only 11, which missed by 0.02 eV on average, or as much as their size. Of the 16 classical barriers on the curves, 8 were under 0.1 eV, and the rest were 0.12 to 2.3 eV. So a high barrier or a small cross-section here doesn't show that the real capture is slow."}, "known_error": "A random sample, of 69 levels of 25 defects, was repeated in HSE06 in a cell about twice as large, at one k-point. In gaps over 2 eV the levels moved by 0.3% of the gap on average, the relaxation energies by 1.5% of their mean and the barriers by 5% of theirs. In narrower gaps those were 1.3%, 7% and 27%, the last mostly in a few cases. Cross-sections typically moved under twofold, but at worst by over 10⁵ (in Ge). By the later, fuller set of those repeats, about one in nine distances between the minima, and one in seven Huang–Rhys factors, moved by 10% or more. Searching 26 crossings in all coordinates changed their barriers by about 20% of their mean, and lowered 5 by over 0.1 eV. In a small cell, VASP's HSE06 repeated 172 sums of the two relaxation energies to 0.3% of their mean in the wider gaps, and to 0.5% in the narrower. In one more it ended in another electronic state, and was 55% higher. A barrier that rests on an extended curve is rough. Searching 47 defects again, with three times the random moves, found a state that was over 0.1 eV lower at 5 of their 154 stable charges (3%), all in oxides.", "definitions": "Q is the mass-weighted distance along the straight line from the higher charge's minimum (x = 0) to the lower's (x = 1). A charge's relaxation energy is its energy at the other's structure above its own minimum. Its phonon energy is from the cell's curvature along Q about that minimum, and its Huang–Rhys factor counts the phonons in its relaxation. A barrier on the curves is the least classical energy at which the two states meet, with the carrier at its band's edge. Tunnelling or a crossing off the line can make a real activation energy far lower, and a repulsive centre's field adds to it. Marcus's is (released − λ)²/4λ, for the mean relaxation energy λ, where the two are within twofold. A capture is inverted if it releases more than the final charge's relaxation energy. Light's energies are vertical ones, between the level and that band's edge. They're given where they lie in the gap and both charges keep the carrier on the defect, and don't show that it glows. A width is at half height, for a Gaussian. It takes one vibration along the line for all those in the cell, and so is narrower than they would give wherever soft and stiff ones both take part. A cross-section is for direct capture by many phonons alone, into one final structure, and is the coefficient over √(3kT/m), with the density-of-states mass. It leaves out capture through excited or hydrogen-like states, other vibrations, Auger capture and light, so a real one can be far larger. The carrier is taken to be in its band, though many oxides trap holes by themselves. A host's atom between the sites, with an empty site beside it, has sometimes just swung aside by about 1 Å, with its bonds whole. A small v is a vacancy.", "band_gap_eV": {"HSE06": 5.59, "DD-r²SCAN": 6.65, "HISS": 6.62, "r²SCAN": 4.91}, "level_above_valence_band_eV": {"HSE06": 5.2, "DD-r²SCAN": 5.7, "HISS": 5.78, "r²SCAN": 4.56}, "distance_between_the_minima_u½Å": {"HSE06": 2.04, "DD-r²SCAN": 2.03, "HISS": 2.02, "r²SCAN": 2.04}, "longest_move_of_an_atom_Å": {"HSE06": 0.2, "DD-r²SCAN": 0.2, "HISS": 0.2, "r²SCAN": 0.2}, "part_of_each_relaxation_energy_from_ions_beyond_the_cell_eV": 0.2, "states": [{"charge": 1, "net_spin_μB": 0, "structure_in_HSE06": "One Se lies on a 4-fold site of N, with 4 Al at 2.28 to 2.34 Å.", "relaxation_energy_eV": {"HSE06": 1.36, "DD-r²SCAN": 1.46, "HISS": 1.49, "r²SCAN": 1.36}, "phonon_energy_meV": {"HSE06": 48, "DD-r²SCAN": 50, "HISS": 51, "r²SCAN": 48}, "Huang_Rhys_factor": {"HSE06": 26.0, "DD-r²SCAN": 27.0, "HISS": 27.0, "r²SCAN": 26.0}}, {"charge": 0, "net_spin_μB": 1, "structure_in_HSE06": "One Se lies on a 4-fold site of N, with 4 Al at 2.28 to 2.37 Å.", "relaxation_is_a_rough_one_from_an_extended_curve_in": "HSE06, DD-r²SCAN, HISS and r²SCAN", "relaxation_energy_eV": {"HSE06": 1.23, "DD-r²SCAN": 1.29, "HISS": 1.31, "r²SCAN": 1.21}, "phonon_energy_meV": {"HSE06": 49, "DD-r²SCAN": 53, "HISS": 53, "r²SCAN": 49}, "Huang_Rhys_factor": {"HSE06": 23.0, "DD-r²SCAN": 22.0, "HISS": 23.0, "r²SCAN": 22.0}}], "electron_capture": {"reaction": "Se_N(+1) + e⁻ → Se_N(0)", "centre": "attractive", "energy_released_eV": {"HSE06": 0.4, "DD-r²SCAN": 0.95, "HISS": 0.83, "r²SCAN": 0.34}, "barrier_rests_on_an_extended_curve_in": "HSE06, DD-r²SCAN, HISS and r²SCAN", "barrier_on_the_curves_eV": {"DD-r²SCAN": 0.03, "HISS": 0.05}, "Marcus's_barrier_eV": {"HSE06": 0.16, "DD-r²SCAN": 0.03, "HISS": 0.06, "r²SCAN": 0.17}, "absorbed_light_that_frees_the_carrier_eV": {"HSE06": 1.75, "DD-r²SCAN": 2.41, "HISS": 2.33, "r²SCAN": 1.7}, "doubts_on_the_cross_section": "A value over 1.4e-13 cm² passes what s-wave scattering allows at 300 K, so it only shows that the capture is very fast.", "direct_multiphonon_cross_section_at_300_K_cm²": {"HSE06": 1.1e-14, "DD-r²SCAN": 9.3e-13, "HISS": 3.9e-13, "r²SCAN": 6.2e-15}, "its_range_among_the_hybrids_in_decades": 1.9, "in_HSE06": {"coupling_eV_per_u½Å": 0.22, "coupling_taken_at": "Se_N(0)", "Sommerfeld_factor_at_300_K": 11.0, "coefficient_at_300_K_cm³_per_s": 2.4e-07, "cross_section_cm²": {"150 K": 4.8e-15, "450 K": 2.1e-14}, "its_activation_energy_near_300_K_eV": 0.04}}, "hole_capture": {"reaction": "Se_N(0) + h⁺ → Se_N(+1)", "centre": "neutral", "energy_released_eV": {"HSE06": 5.2, "DD-r²SCAN": 5.7, "HISS": 5.78, "r²SCAN": 4.56}, "barrier_on_the_curves_eV": {"HSE06": "over 2.5", "DD-r²SCAN": "over 2.5", "HISS": "over 2.5", "r²SCAN": "over 2.5"}, "Marcus's_barrier_eV": {"HSE06": "over 2.5", "DD-r²SCAN": "over 2.5", "HISS": "over 2.5", "r²SCAN": 2.09}, "emitted_light_eV": {"HSE06": 3.84, "DD-r²SCAN": 4.23, "HISS": 4.29, "r²SCAN": 3.21}, "its_width_at_0_K_eV": {"HSE06": 0.66, "DD-r²SCAN": 0.69, "HISS": 0.7, "r²SCAN": 0.66}, "doubts_on_the_cross_section": "In HSE06 the capture releases over three times its relaxation energy, where one vibration gives far too little, and other routes usually take over.", "direct_multiphonon_cross_section_at_300_K_cm²": {"HSE06": "under 1e-24", "DD-r²SCAN": "under 1e-24", "HISS": "under 1e-24", "r²SCAN": "under 1e-24"}, "in_HSE06": {"coupling_eV_per_u½Å": 0.016, "coupling_taken_at": "Se_N(0)", "Sommerfeld_factor_at_300_K": 1.0}}, "agreement_between_methods": {"the_level_lies": {"in the gap's upper half": "HSE06, DD-r²SCAN, HISS and r²SCAN"}, "the_lower_barrier_on_the_curves_is": {"the electron's": "HSE06, DD-r²SCAN, HISS and r²SCAN"}, "the_electron's_capture_is": {"not inverted": "HSE06, DD-r²SCAN, HISS and r²SCAN"}, "the_hole's_capture_is": {"inverted": "HSE06, DD-r²SCAN, HISS and r²SCAN"}, "range_of_λ_among_the_hybrids_as_percent_of_its_mean": 8}, "atoms_in_HSE06": {"orbital_that_takes_the_carrier": "By Löwdin's projections at x = 0.5 and one k-point, which can make like atoms differ, it has 26% on Al2 (mostly p), 9% on Al6 (mostly p), 9% on Al7 (mostly p), 6% on N1 (mostly p) and 6% on N2 (mostly p), and 12% on the half of the atoms that is furthest from the defect.", "bonds_and_near_distances_that_change_most_Å_from_+1_to_0": ["Al6–Al2 2.877 → 2.618", "Al7–Al2 2.889 → 2.631", "Al2–Se1 2.278 → 2.366", "Al6–N4 1.858 → 1.923", "Al7–N5 1.863 → 1.927", "N1–Al5 1.900 → 1.856"], "columns": "atom | place at x = 0, in Å from the defect's middle | move to x = 1, in Å | moments at x = 0 and 1, in μB | Bader charges likewise", "nearest_atoms": ["Se1 | 0.00 0.00 0.00 | -0.09 0.05 0.06 | 0.00 0.00 | -1.65 -1.65", "Al1 | 1.84 1.07 0.81 | -0.01 -0.01 -0.01 | 0.00 0.00 | 2.45 2.45", "Al2 | -1.84 1.07 0.81 | -0.17 0.10 0.05 | 0.00 0.23 | 2.45 1.95", "Al3 | 0.00 -2.13 0.81 | 0.00 0.03 -0.01 | 0.00 0.00 | 2.45 2.45", "Al4 | 0.00 0.00 -2.34 | 0.00 0.00 0.07 | 0.00 0.00 | 2.47 2.46", "N1 | -3.17 0.01 0.09 | 0.00 -0.07 -0.06 | 0.00 0.07 | -2.48 -2.53", "N2 | -1.59 2.75 0.09 | 0.06 0.04 -0.06 | 0.00 0.06 | -2.48 -2.53", "Al5 | -3.10 -1.79 0.69 | 0.01 -0.01 -0.01 | 0.00 0.01 | 2.49 2.48", "Al6 | -4.71 0.90 0.68 | 0.09 0.06 0.03 | 0.00 0.12 | 2.48 2.46", "Al7 | -3.14 3.65 0.68 | 0.00 -0.11 0.03 | 0.00 0.12 | 2.48 2.46", "N3 | -4.67 2.70 0.10 | -0.07 0.04 -0.06 | 0.00 0.06 | -2.48 -2.51", "N4 | -6.21 -0.01 0.08 | 0.04 0.03 0.02 | 0.00 0.00 | -2.49 -2.48", "N5 | -3.12 5.41 0.09 | 0.00 -0.05 0.02 | 0.00 0.00 | -2.48 -2.48"]}, "curves_in_HSE06": {"columns": "x | Q in u½Å | the cell's energy in eV above its own minimum, of Se_N(+1) | of Se_N(0). Brackets mark a point that the curve leaves out, as one charge's electrons are changing their state there or before it, and a dash one that wasn't obtained.", "points": ["-1.54 | -3.14 | 2.597 | (3.242)", "-1.13 | -2.29 | 1.397 | (2.076)", "-0.73 | -1.49 | 0.597 | (1.303)", "-0.35 | -0.71 | 0.137 | (0.860)", "0.00 | 0.00 | 0.000 | (0.684)", "0.25 | 0.51 | 0.071 | (0.515)", "0.50 | 1.02 | 0.286 | 0.265", "0.75 | 1.53 | 0.647 | 0.072", "1.00 | 2.04 | 1.158 | 0.000", "1.35 | 2.76 | 2.142 | 0.161", "1.68 | 3.42 | 3.308 | 0.614", "2.01 | 4.09 | 4.780 | 1.411", "2.35 | 4.79 | 6.588 | 2.611"]}, "host_crystal": {"primitive_cell_Å": ["3.1071 0.0000 0.0000", "-1.5536 2.6908 0.0000", "0.0000 0.0000 4.9789"], "supercell_matrix": [[-4, 0, 0], [1, -2, 2], [2, 5, 0]], "nearest_image_Å": 12.4, "means_over_directions_in_r²SCAN": {"optical_permittivity": 4.24, "static_permittivity": 8.23, "mean_longitudinal_optical_phonon_meV": 113}, "masses_of_one_band_and_valley_in_HSE06": {"electron": {"density_of_states": 0.3, "harmonic_mean": 0.3}, "hole": {"density_of_states": 1.6, "harmonic_mean": 0.64}}}, "run_times": ["HSE06 relaxation and search for lower electronic states in our DFT code, 3 runs (160 atoms): 16 to 20 s each on one H100.", "HSE06 in our DFT code: both charges' relaxations, the points of both curves, and the searches for lower electronic states (160 atoms): 113 s on one H100.", "HSE06 relaxation of the perfect supercell, and band edges in the primitive cell, in our DFT code (160 atoms): 16 s on one H200.", "HSE06 electron–phonon couplings with the band edges in our DFT code (160 atoms): 83 s on one H100.", "DD-r²SCAN in our DFT code: both charges' relaxations, the points of both curves, and the searches for lower electronic states (160 atoms): 142 s on one H100.", "DD-r²SCAN relaxation of the perfect supercell, and band edges in the primitive cell, in our DFT code (160 atoms): 17 s on one H200.", "HISS in our DFT code: both charges' relaxations, the points of both curves, and the searches for lower electronic states (160 atoms): 153 s on one H100.", "HISS relaxation of the perfect supercell, and band edges in the primitive cell, in our DFT code (160 atoms): 34 s on one H200.", "r²SCAN in our DFT code: both charges' relaxations, the points of both curves, and the searches for lower electronic states (160 atoms): 541 s on 32 vCPUs (Intel Xeon 6975P-C).", "r²SCAN relaxation of the perfect supercell, and band edges in the primitive cell, in our DFT code (160 atoms): 12 s on one H200."]}